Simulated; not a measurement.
{"formula": "CaSi2O5", "space_group": "C2/c", "property": "relaxed structure and ground state", "method": {"name": "r²SCAN+D3", "program": "dft", "in_general": "The crystal is relaxed with density functional theory in a plane-wave PAW code, using r²SCAN+D3, with spin. That is r²SCAN, a meta-GGA functional, with the D3(BJ) correction for dispersion forces. DFT starts from a learned potential's guess (PET-MAD or PET-OMat) where that lies near the starting structure, and from the starting structure too where the guess goes far. A few collinear magnetic orders are tried wherever a moment survives, and the relaxation keeps the starting symmetry unless such an order lowers it. All this is at 0 K, for perfectly ordered crystals, without zero-point energy, spin–orbit coupling or a Hubbard U. D3 adds an attraction between pairs of atoms, whose strength goes by their elements and their numbers of neighbours. It is used with Becke–Johnson damping and without its three-body term. D4 has one, but its pair terms differ too, since they depend on charges and have other fitted numbers. In the binding between layers, chains or molecules, that difference outweighed the triples in about half of 38 crystals that we compared. For some elements the pairs' strength can change abruptly with the number of neighbours, which put steps of up to 75 meV per atom in the energies of their measured crystals as we scaled the cells. Such steps turned up with Cr, Mn, Fe, Co, Ni, Ge, Mo, Tc, Ru, Pd, In, Sn, W, Re, Tl and Pb, though seldom with some of them."}, "structure": {"cell": {"a": 6.323, "b": 8.372, "c": 6.537, "beta": 113.18}, "sites": [["Ca", "4e", 0, 0.3291, 0.25], ["Si", "4a", 0, 0, 0], ["Si", "4e", 0, 0.6858, 0.25], ["O", "4e", 0, 0.0597, 0.25], ["O", "8f", 0.0968, 0.2002, 0.6039], ["O", "8f", 0.1974, 0.433, 0.9145]], "relaxed_in": "r²SCAN+D3", "starting_structure": "a guess that was made from an entry of the Crystallography Open Database, and that a learned potential may have relaxed", "before_relaxation": {"space_group": "C2/c", "cell": {"a": 6.407, "b": 8.484, "c": 6.623, "beta": 113.15}, "sites": [["Ca", "4e", 0, 0.3291, 0.25], ["Si", "4a", 0, 0, 0], ["Si", "4e", 0, 0.686, 0.25], ["O", "4e", 0, 0.0596, 0.25], ["O", "8f", 0.0958, 0.2003, 0.6029], ["O", "8f", 0.1967, 0.4331, 0.9132]]}}, "values": {"volume_Å3_per_atom": 9.94, "density_g_per_cm3": 3.68, "formation_energy_eV_per_atom": -3.176, "band_gap_eV": 5.94, "least_direct_gap_eV": 6.15, "magnetic_order": "none"}, "notes_on_the_results": {"notes": ["Relaxed CaSi₂O₅: space group C2/c, 16 atoms in the primitive cell, 9.94 Å³ per atom, 3.68 g/cm³", "Neighbours: Ca has 9 O (7 at 2.26 to 2.40 and 2 at 3.05 Å) and 1 Si at 2.99 Å [2 more O at 3.35 Å]. Si1 has 6 O (2 at 1.71, 2 at 1.82 and 2 at 1.86 Å) [SiO₆ octahedron]. Si2 has 4 O at 1.63 Å [SiO₄ tetrahedron, angles 105 to 112°]. O1 has 2 Si at 1.71 Å (146° apart) and 1 Ca at 2.26 Å. O2 has 2 Si at 1.63 and 1.82 Å (127° apart) and 2 Ca at 2.36 and 2.40 Å. O3 has 2 Si at 1.63 and 1.86 Å (145° apart) and 2 Ca at 2.37 and 3.05 Å. The shortest Si–Si distance is 3.10 Å and Ca–Ca 3.78 Å.", "Formation energy: −3.176 eV per atom, from fcc Ca (space group Fm-3m), Si (space group Fd-3m) and O₂ molecules.", "Magnetism: no moments survive from a start with parallel spins.", "Band gap (r²SCAN+D3): 5.94 eV, indirect, from a point near k = (0.42, 0.04, −0.21) to Γ. The least direct gap is 6.15 eV, at Γ. Here k is in the reciprocal axes of the conventional cell."]}, "run_times": {"this_calculation": ["The learned potential PET-MAD, first guess at the structure, which DFT may not use (16 atoms): 13 s on 4 vCPUs (AMD EPYC).", "r²SCAN+D3 single point (16 atoms, 63 k-points, spin-polarised): 18 s on 4 vCPUs (AMD EPYC).", "r²SCAN+D3 single point (16 atoms, 294 k-points): 19 s on 16 vCPUs (AMD EPYC).", "r²SCAN+D3 relaxation (16 atoms, 63 k-points, 6 steps): 6 s on 16 vCPUs (AMD EPYC).", "r²SCAN+D3 single point with band energies (16 atoms, 63 k-points, bands at 115 k-points): 9 s on 16 vCPUs (Intel Xeon).", "r²SCAN+D3 single point with band energies, 2 runs (16 atoms, 63 k-points): 9 s (bands at 15 k-points) and 15 s (bands at 28 k-points) on 4 vCPUs (AMD EPYC).", "s-dftd3, D3 dispersion energies at several volumes (16 atoms): 1 s on 4 vCPUs (AMD EPYC).", "Together these used 13 vCPU-minutes."]}}